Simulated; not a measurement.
{"formula": "K5TiCl8", "space_group": "Cmmm", "property": "relaxed structure and formation energy", "method": {"name": "r²SCAN+U+rVV10 (U = 1.4 eV on Ti)", "program": "dft", "known_error": "On oxides and halides with a U in our tests, it missed measured formation enthalpies by 0.03 eV per atom and volumes by 2% on average. Its competing phases and elements may have used any of our builds. Put on one zero, their energies agreed within 0.13 meV per atom in nine of ten, but about one magnetic run in fifty ended in another state."}, "notes": ["A learned potential took the relaxation's first steps, and DFT finished it. No distortion of lower symmetry was looked for, except any that an order of spins or orbitals brings, so the crystal may be unstable against one.", "The hull is built from a list of measured and predicted phases of these elements, in the same method. Most of those were relaxed by a learned potential and then loosely by DFT, which in a few left the potential's cell as it was.", "The energies of the metals with a U, and of O₂, F₂ and Cl₂, each have a shift that is fitted to measured formation enthalpies.", "A label such as K1 counts that element's sites, in the structure's order.", "The formation energy is relative to bcc K, Ti's fitted energy and Cl₂'s fitted energy.", "Our list of phases has no other structure of this formula, so none was compared.", "In our tests on five chlorides and bromides, the gap in r²SCAN with a U was up to 1.5 eV too narrow.", "r²SCAN+U+rVV10 can choose the wrong magnetic order, or give one to a crystal that really has none.", "A U can give moments to a compound with one d electron that really has none, as it does the metal SrVO₃, and VO₂, whose ions really pair."], "caution": "Some of these results are doubtful; see the notes after them.", "structure": {"cell": {"a": 8.721, "b": 12.229, "c": 8.662}, "sites": [["K", "2a", 0, 0, 0], ["K", "8m", 0.25, 0.25, 0.2492], ["Ti", "2d", 0, 0, 0.5], ["Cl", "4i", 0, 0.2479, 0], ["Cl", "4j", 0, 0.204, 0.5], ["Cl", "8o", 0.1995, 0, 0.3025]], "relaxed_in": "r²SCAN+U+rVV10 (U = 1.4 eV on Ti)", "before_relaxation": {"source": "a calculated one, made by putting other elements into a structure from the Materials Project or the Crystallography Open Database and relaxing it with the learned potential PET-OMat", "space_group": "Cmmm", "cell": {"a": 8.835, "b": 12.451, "c": 8.934}, "sites": [["K", "2a", 0, 0, 0], ["K", "8m", 0.25, 0.25, 0.2491], ["Ti", "2d", 0, 0, 0.5], ["Cl", "4i", 0, 0.2464, 0], ["Cl", "4j", 0, 0.2005, 0.5], ["Cl", "8o", 0.1955, 0, 0.3062]]}}, "values": {"formation_energy_eV_per_atom": -2.132, "energy_above_hull_meV_per_atom": 47, "band_gap_eV": 1.89, "gap_is_direct": true, "least_direct_gap_eV": 1.89, "density_g_per_cm3": 1.89, "volume_Å3_per_atom": 32.99, "magnetic_order": "ferromagnetic", "kind_of_order_is_decided_in_this_method": false, "net_moment_μB_per_formula_unit": 1.0, "dimensions_of_bonding": 3, "is_polar": false, "nearest_neighbours_Å": {"Ti–Cl": 2.44, "K–Cl": 3.03}, "neighbours": {"K1": "6 Cl (2 at 3.03 and 4 at 3.15 Å) [KCl₆ octahedron, angles 67 to 113°]", "K2": "6 Cl (2 at 3.07, 2 at 3.12 and 2 at 3.13 Å) [KCl₆ octahedron, angles 68 to 102°]", "Ti": "6 Cl (4 at 2.44 and 2 at 2.49 Å) [TiCl₆ octahedron]", "Cl1": "5 K (1 at 3.03 and 4 at 3.07 Å)", "Cl2": "1 Ti at 2.49 Å and 4 K at 3.13 Å", "Cl3": "1 Ti at 2.44 Å and 3 K (2 at 3.12 and 1 at 3.15 Å)"}, "lowest_mixture_of_other_formulas": [{"formula": "K3TiCl6", "space_group": "P2_1/c", "share_of_atoms": 0.714, "formation_energy_eV_per_atom": -2.157, "structure_is_from": "the Materials Project"}, {"formula": "KCl", "space_group": "Fm-3m", "share_of_atoms": 0.286, "formation_energy_eV_per_atom": -2.232, "structure_is_from": "the Materials Project"}], "energy_above_that_mixture_meV_per_atom": 47}, "notes_on_the_results": {"notes": ["The magnetic order is undecided, since the lowest states are too close to rank with confidence. The spins lie 7.5 Å or more apart and hardly couple, so they would be paramagnetic at all but the lowest temperatures.", "The gap depends on the order: in r²SCAN+U+rVV10 and on the same k-points, another state, with opposed spins and no net moment, has a gap that is 0.07 eV wider.", "Occupations of the d shells' natural orbitals, out of 1 for each spin, with U = 1.4 eV on Ti: Ti, majority 0.99, 0.27, 0.23, 0.10, 0.09 and minority 0.23, 0.21, 0.09, 0.08, 0.06.", "The electrons with a U may settle in several states, and this is the lowest that a search found in this cell.", "The band gap is direct, at Γ. Both edges of the gap belong to the majority spin. The valence bands are as high at the zone-boundary point k = (0, 0, 0.5), to within 0.01 eV. Here k is in the reciprocal axes of the conventional cell."]}, "run_times": {"relaxation_and_ground_state": ["The learned potential PET-MAD, first guess at the structure, which DFT may not use (14 atoms): 14 s on 4 vCPUs (AMD EPYC).", "r²SCAN+U+rVV10 single point, 10 runs: from 12 s (14 atoms, 16 k-points, light settings) to 37 s (14 atoms, 32 k-points, spin-polarised, light settings) on 4 vCPUs, summing to 4.6 min.", "r²SCAN+U+rVV10 single point, 5 runs (spin-polarised): from 7 s (28 atoms, 12 k-points, light settings) to 22 s (28 atoms, 45 k-points) on 16 vCPUs, summing to 61 s.", "r²SCAN+U+rVV10 search for the lowest filling of the orbitals, 2 runs (14 atoms, 8 k-points, spin-polarised, light settings): 41 s to 1.9 min each on 4 vCPUs (Intel Xeon).", "r²SCAN+U+rVV10 relaxation (14 atoms, 3×3×3 k-mesh, spin-polarised, 5 steps): 11 s on 16 vCPUs (AMD EPYC).", "r²SCAN+U+rVV10 single point with band energies, 2 runs (14 atoms, 90 k-points, spin-polarised): 13 s (bands at 34 k-points) and 17 s (bands at 13 k-points) on 16 vCPUs (AMD EPYC).", "Together these used 57 vCPU-minutes."]}}